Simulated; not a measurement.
{"series": "Selective deposition: MoCl₅ [molybdenum pentachloride], after each inhibitor, on two surfaces. The first is Si(100)-(2×1), with one H on each dimer atom, and the second is amorphous SiO₂ with 4.1 OH per nm²", "what_changes": "the inhibitor", "about": "These values are gathered from the members' own records, and the series may have further members that aren't given here. A pair of members is compared in the methods that have both. The methods disagree on it if two put it in opposite orders, each by more than any stated margin, and it's otherwise too close to tell if one is within that margin. Signs are counted likewise. A percentage is null where the mean size is within the margin. Agreement between methods doesn't show that they're right.", "quantities": [{"quantity": "the inhibitor's binding energy on the first clean surface less that on the second, in eV, which is negative where the first binds it more strongly", "methods_and_checks": ["Plane-wave PAW DFT, on periodic slabs. Learned potentials quenched any glass and proposed the poses and paths, and r²SCAN+rVV10 refined the lowest, so it gives the structures, bond lengths and charges. The other functionals' energies are single points on those structures, with hybrids only where the slab has a gap. A lower pose or path may exist, and only a few sorts of first reaction were searched. This method's transition states missed our check against measurements: r²SCAN+rVV10 put 18 of 19, mostly of small molecules on silicon and metals, lower against the gas than experiments do, and was off by 0.38 eV on average (76% of their mean size, or 3.7 decades in a rate at 250 °C), and rev-vdW-DF2 by 0.30 eV (59%). A second check judged r²SCAN+rVV10's mean errors by pass marks that we fixed beforehand. Its measurements are mostly of small molecules, and its desorptions mostly of weakly bound ones, near 200 K. The 55 free-energy barriers to desorption from metals were 22% off, mostly too high, which passes, but is no better than guessing one value for all (rev-vdW-DF2 was 30% off, mostly too low, and misses). Without Au and Ag r²SCAN+rVV10's error is 32%, which would miss. The 31 on bare oxides and graphite were 18% off, which passes (rev-vdW-DF2 was 29% off, and misses). The 20 prefactors of desorption were 1.5 decades off, mostly too high, which only just passes, but is no better than guessing one value for all. The 16 free-energy barriers to a first reaction on metals were 26% off, mostly too low, which misses (rev-vdW-DF2 was 26% off, mostly too low, and misses). The 14 free-energy barriers to a layer's decomposition on metals were 51% off, mostly too high, which misses, and is no better than guessing one value for all (rev-vdW-DF2 was 50% off, and misses). The worst was four times too high, in a perfect layer that left its fragments no free site, and 3 more layers gave no value. The 10 chances that a precursor reacts at a collision were 4.2 decades off, too high in 8, which misses, and is no better than guessing one value for all (rev-vdW-DF2 was 4.0 decades off, too high in 8, and misses). About half of those references are our estimates from the dose that saturates a face, whereas the calculation is for its best site. The 12 chances that H₂ or CH₄ reacts at a collision with a metal were 1.6 decades off, too high in 12, which passes (rev-vdW-DF2 was 1.0 decades off, too high in 10, and passes). The 43 full layers' densities were 27% off, which misses. On metals the outcome was right for 42 of 43 molecules that react on heating, and 18 of 27 that leave whole, which misses. Another 5 of its slowest cases hadn't ended. No rate was checked for a precursor of Mo, Ru or Hf, on a native oxide, or for any precursor on a layer. These are calculated steps on ideal slabs, and no forecast of whether or where a film grows, even where the methods agree. A rule that we built on such steps called 22 of 50 published cases of selective deposition rightly (44%), where always saying “no selectivity” gets 25. Our H-terminated Si(100) is taken to keep all its H, but a dimer's loss of H₂ costs only 2.2 eV on average in r²SCAN+rVV10. So a hot face has some bare dimers, whose reactions are left out, and can outweigh those that are given."], "members": [{"member": "AcOH [acetic acid]", "r²SCAN+rVV10": 0.74, "rev-vdW-DF2": 0.73, "optB88-vdW": 0.77, "HSE06-D3(BJ)": 0.75, "ωB97M-V": 0.63}, {"member": "BuPO₃H₂ [butylphosphonic acid]", "r²SCAN+rVV10": 0.96, "rev-vdW-DF2": 0.87, "optB88-vdW": 0.9, "HSE06-D3(BJ)": 0.9, "ωB97M-V": 0.78}, {"member": "EtOH [ethanol]", "r²SCAN+rVV10": 0.67, "rev-vdW-DF2": 0.67, "optB88-vdW": 0.72, "HSE06-D3(BJ)": 0.68, "ωB97M-V": 0.57}, {"member": "Si(nPr)(OMe)₃ [trimethoxy(propyl)silane]", "r²SCAN+rVV10": 0.94, "rev-vdW-DF2": 0.85, "optB88-vdW": 0.99, "HSE06-D3(BJ)": 0.91, "ωB97M-V": 0.86}, {"member": "SiMe₃(NMe₂) [(dimethylamino)trimethylsilane]", "r²SCAN+rVV10": 0.64, "rev-vdW-DF2": 0.61, "optB88-vdW": 0.69, "HSE06-D3(BJ)": 0.63, "ωB97M-V": 0.53}], "agreement": {"margin": 0.05, "all methods": {"on_each_member's_sign": {"agree": 5, "disagree": 0}, "on_each_pair's_order": {"agree": 7, "disagree": 0, "too_close_to_tell": 3}}, "rev-vdW-DF2 against r²SCAN+rVV10": {"on_each_member's_sign": {"agree": 5, "disagree": 0}, "on_each_pair's_order": {"agree": 8, "disagree": 0, "too_close_to_tell": 2}, "mean_difference": -0.044, "mean_absolute_difference_as_percent_of_the_mean_size": 5.6, "mean_absolute_difference_in_changes_between_members_as_percent_of_their_mean_size": 28.6}, "optB88-vdW against r²SCAN+rVV10": {"on_each_member's_sign": {"agree": 5, "disagree": 0}, "on_each_pair's_order": {"agree": 7, "disagree": 0, "too_close_to_tell": 3}, "mean_difference": 0.024, "mean_absolute_difference_as_percent_of_the_mean_size": 6.1, "mean_absolute_difference_in_changes_between_members_as_percent_of_their_mean_size": 26.4}, "HSE06-D3(BJ) against r²SCAN+rVV10": {"on_each_member's_sign": {"agree": 5, "disagree": 0}, "on_each_pair's_order": {"agree": 8, "disagree": 0, "too_close_to_tell": 2}, "mean_difference": -0.016, "mean_absolute_difference_as_percent_of_the_mean_size": 3.0, "mean_absolute_difference_in_changes_between_members_as_percent_of_their_mean_size": 19.8}, "ωB97M-V against r²SCAN+rVV10": {"on_each_member's_sign": {"agree": 5, "disagree": 0}, "on_each_pair's_order": {"agree": 8, "disagree": 0, "too_close_to_tell": 2}, "mean_difference": -0.116, "mean_absolute_difference_as_percent_of_the_mean_size": 14.7, "mean_absolute_difference_in_changes_between_members_as_percent_of_their_mean_size": 23.1}}}]}